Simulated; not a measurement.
{"formula": "Li4RhH5", "space_group": "I4/mmm", "property": "band gap", "method": {"name": "HSE06, without phonons or spin–orbit coupling", "program": "dft", "known_error": "In our tests HSE06 closed several narrow gaps, of up to 0.3 eV, and an optical one of 0.75 eV. A zero can also be false where the real crystal has a lower symmetry."}, "notes": ["The remaining notes are on the crystal's structure and ground state.", "Another structure of this formula, one from Alexandria in space group I4/m, lies 56 meV per atom below the crystal.", "A real form can lie above another if it is made at high pressure or temperature. DFT can also misrank two forms, as r²SCAN puts rutile above anatase, and hcp Co above bcc."], "structure": {"cell": {"a": 6.497, "c": 3.911}, "sites": [["Li", "8i", 0.2894, 0, 0], ["Rh", "2b", 0, 0, 0.5], ["H", "2a", 0, 0, 0], ["H", "8j", 0.2311, 0.5, 0]], "relaxed_in": "r²SCAN", "starting_structure": "a calculated one from the Materials Project"}, "values": {"band_gap_eV": 0.0}, "ground_state": {"method": "r²SCAN", "program": "dft", "energy_above_hull_meV_per_atom": 79, "band_gap_eV": 0.0, "magnetic_order": "none"}, "notes_on_the_results": {"notes": ["The remaining notes are on the crystal's structure and ground state.", "The crystal's relaxation began in space group Cmcm with 20 atoms in the primitive cell, and ended within 0.03 Å of the higher symmetry of space group I4/mmm."]}, "run_times": {"this_property": ["HSE06 single point with band energies (10 atoms, 7×7×7 k-mesh, bands at 5 k-points): 63 s on 16 vCPUs (AMD EPYC).", "HSE06 single point (10 atoms, 7×7×7 k-mesh): 21 s on 16 vCPUs (AMD EPYC).", "Together these used 22 vCPU-minutes."]}}